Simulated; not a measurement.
{"formula": "Na2AgScCl6", "space_group": "R3", "property": "relaxed structure and formation energy", "method": {"name": "r²SCAN+rVV10", "program": "dft"}, "notes": ["A learned potential took the relaxation's first steps, and DFT finished it. No distortion of lower symmetry was looked for, except any that an order of spins or orbitals brings, so the crystal may be unstable against one.", "The hull is built from a list of measured and predicted phases of these elements, in the same method. Most of those were relaxed by a learned potential and then loosely by DFT, which in a few left the potential's cell as it was.", "In our tests the cohesive energies of 22 transition metals missed by 0.4 eV per atom on average, and a compound carries its elements' errors in proportion.", "A label such as Na1 counts that element's sites, in the structure's order.", "The formation energy is relative to bcc Na, fcc Ag, hcp Sc (ferromagnetic in r²SCAN+rVV10, unlike the real metal; the moments lower that metal by about 40 meV per Sc atom) and Cl₂ molecules.", "r²SCAN+rVV10 puts Cu's and Ag's filled d levels too high, so such a compound's gap is typically 1 to 2 eV too narrow, and can close."], "structure": {"cell": {"a": 6.76, "c": 17.911}, "sites": [["Na", "3a", 0, 0, 0], ["Na", "3a", 0, 0, 0.4892], ["Ag", "3a", 0, 0, 0.2004], ["Sc", "3a", 0, 0, 0.6898], ["Cl", "9b", 0.0093, 0.3783, 0.4317], ["Cl", "9b", 0.0463, 0.6792, 0.2701]], "relaxed_in": "r²SCAN+rVV10", "before_relaxation": {"source": "a calculated one from the Alexandria database", "space_group": "R3", "cell": {"a": 6.895, "c": 18.264}, "sites": [["Na", "3a", 0, 0, 0], ["Na", "3a", 0, 0, 0.4888], ["Ag", "3a", 0, 0, 0.204], ["Sc", "3a", 0, 0, 0.6909], ["Cl", "9b", 0.0117, 0.3834, 0.4317], ["Cl", "9b", 0.0519, 0.6828, 0.272]]}}, "values": {"formation_energy_eV_per_atom": -1.991, "energy_above_hull_meV_per_atom": 11, "cohesive_energy_eV_per_atom": 3.74, "band_gap_eV": 3.32, "gap_is_direct": false, "least_direct_gap_eV": 3.42, "density_g_per_cm3": 2.89, "volume_Å3_per_atom": 23.63, "magnetic_order": "none", "dimensions_of_bonding": 3, "is_polar": true, "nearest_neighbours_Å": {"Sc–Cl": 2.48, "Ag–Cl": 2.65, "Na–Cl": 2.71}, "neighbours": {"Na1": "6 Cl (3 at 2.71 and 3 at 2.80 Å) [NaCl₆ octahedron, angles 78 to 104°]", "Na2": "6 Cl (3 at 2.73 and 3 at 2.85 Å) [NaCl₆ octahedron, angles 74 to 107°]", "Ag": "6 Cl (3 at 2.65 and 3 at 2.84 Å) [AgCl₆ octahedron, angles 83 to 100°]", "Sc": "6 Cl (3 at 2.48 and 3 at 2.52 Å) [ScCl₆ octahedron, angles 86 to 93°]", "Cl1": "1 Sc at 2.48 Å, 2 Na at 2.73 and 2.80 Å and 1 Ag at 2.84 Å", "Cl2": "1 Sc at 2.52 Å, 1 Ag at 2.65 Å and 2 Na at 2.71 and 2.85 Å"}, "shortest_distances_of_other_pairs_Å": {"Na–Ag": 3.59, "Na–Sc": 3.59}, "lowest_mixture_of_other_formulas": [{"formula": "Na3ScCl6", "space_group": "P2_1/c", "share_of_atoms": 0.667, "formation_energy_eV_per_atom": -2.299, "structure_is_from": "the Materials Project"}, {"formula": "AgCl", "space_group": "Fm-3m", "share_of_atoms": 0.2, "formation_energy_eV_per_atom": -0.673, "structure_is_from": "the Materials Project"}, {"formula": "ScCl3", "space_group": "R-3", "share_of_atoms": 0.133, "formation_energy_eV_per_atom": -2.51, "structure_is_from": "the Materials Project"}], "energy_above_that_mixture_meV_per_atom": 11}, "notes_on_the_results": {"notes": ["Through its 6 Cl, Na1 shares a face with 1 Ag, edges with 3 Sc, and corners with 6 Na (Na–Cl–Na 120 to 130°) and 3 Ag. Through its 6 Cl, Na2 shares a face with 1 Sc, edges with 3 Ag, and corners with 6 Na (Na–Cl–Na 120 to 130°) and 3 Sc. Through its 6 Cl, Ag shares a face with 1 Na, edges with 3 Na, and corners with 3 Na and 6 Sc. Through its 6 Cl, Sc shares a face with 1 Na, edges with 3 Na, and corners with 3 Na and 6 Ag.", "Another structure of this formula, one from the Materials Project in space group Fm-3m, lies 146 meV per atom above the crystal.", "No moments survive from a start with parallel spins.", "The band gap is indirect, from the zone-boundary point k = (0.5, 0, 0.5) to the zone-boundary point k = (0, 0.5, 1). The least direct gap lies at the zone-boundary point k = (0, 0.5, 1). Here k is in the reciprocal axes of the conventional cell."], "on_the_method": {"known_error": "On compounds with a large volume per atom in our tests, it missed measured formation enthalpies by 0.06 eV per atom and volumes by 1.7% on average. Its competing phases and elements may have used any of our builds. Put on one zero, their energies agreed within 0.13 meV per atom in nine of ten, but about one magnetic run in fifty ended in another state."}}, "run_times": {"relaxation_and_ground_state": ["The learned potential PET-MAD, first guess at the structure, which DFT may not use (10 atoms): 10 s on 4 vCPUs (AMD EPYC).", "r²SCAN+rVV10 single point, 2 runs (10 atoms): 12 s (196 k-points) and 16 s (50 k-points, spin-polarised) on 4 vCPUs.", "r²SCAN+rVV10 relaxation (10 atoms, 50 k-points, 5 steps): 13 s on 16 vCPUs (Intel Xeon).", "r²SCAN+rVV10 single point with band energies, 2 runs (10 atoms, 50 k-points): 10 s (bands at 22 k-points) and 13 s (bands at 42 k-points) on 4 vCPUs.", "Together these used 7.5 vCPU-minutes."]}}